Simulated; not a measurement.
{"material": "Cd₀.₈₇₅Mg₀.₁₂₅Se/GaAs₀.₁₈₇₅Sb₀.₈₁₂₅ on Cd₀.₈₇₅Mg₀.₁₂₅Se(110)", "family": "junctions between semiconductors of different families", "design": {"substrate": "Cd0.875Mg0.125Se", "face": "110", "first": "Cd0.875Mg0.125Se", "second": "GaAs0.1875Sb0.8125"}, "junction": "Cd₀.₈₇₅Mg₀.₁₂₅Se/GaAs₀.₁₈₇₅Sb₀.₈₁₂₅ on Cd₀.₈₇₅Mg₀.₁₂₅Se(110)", "substrate": "Cd0.875Mg0.125Se", "face": "110", "method": "VASP. Each layer is strained to the substrate's lattice and relaxed in r²SCAN+rVV10. Its band edges are HSE06's, plus the shift that spin–orbit coupling gives the valence edge in r²SCAN. A superlattice of the two, relaxed in r²SCAN, lines them up. An alloy's conduction edge is the centre of its lowest unfolded valley. Its valence edge comes from the centre of its cell's three top levels, split again by the standard three-band formula, with its parents' calculated splitting under this strain and the cell's own strength of spin–orbit coupling.", "check_against_measurements": {"summary": "Against 14 measured junctions between families, the barrier for holes missed by 0.38 eV on average and by up to 0.75. Ten have germanium or its tin alloy as one side, six of them from one laboratory, and all ten steps came out too large in size. Only two join a III–V to a II–VI, and both came out about 0.2 eV too small. The other two, with silicon and copper chloride, came out 0.6 eV too small, and silicon-rich layers were left out of these rules after that was seen. Ten were measured on (001), where the offset depends on the interface's make-up, and all were calculated on (110). Barriers for electrons missed by 0.34 on average, their changes were no better than predicting none, and the gaps weren't scored.", "properties": {"barrier for holes": {"bar": "missed, with values 0.38 eV off on average against a bar of 0.34, though its error in a change is 0.17 where predicting no change has 0.49", "least_change_taken_as_resolved": "0.65 eV"}}, "failed": {"barrier for electrons": "an error in a change of 0.34 eV, against a bar of 0.17 and 0.33 for predicting no change"}}, "limits": "The atoms are at rest and the interfaces abrupt. Each layer is taken as coherent and uniform, whether or not it could be grown so. This method's gaps are mostly too small, by up to about 0.3 eV in cubic III–V compounds, 0.5 in cubic II–VI ones and 0.9 in ZnO, so it can close a narrow gap that is really open. Real interfaces between families mix and dope each other, which is left out. Against the centre of the top levels in cells of 256 atoms, in r²SCAN without spin–orbit coupling, an alloy's valence edge was mostly within 0.04 eV, but up to 0.12 too low in alloys of very unlike anions, whose highest, partly localised level lay up to 0.18 above it. The small cell also mixes the valleys, so the conduction edge can lie 0.3 eV above the cell's lowest level, and is then uncertain by about 0.1.", "definition": "A barrier is the step in energy that a carrier meets in passing from the first layer into the second, as the mean of the superlattice's two interfaces. For electrons it is the second layer's conduction edge less the first's, and for holes the first layer's valence edge less the second's.", "barriers_eV": {"HSE06": {"electrons": 0.272, "holes": -1.481}, "HSE06 with spin–orbit coupling": {"electrons": 0.272, "holes": -1.531}}, "alignment_as_calculated": "of type II, with electrons in the first layer and holes in the second, whose edges lie 0.08 eV apart (within the method's error of touching), though its smaller barrier is near enough to zero for the method's error to change the type", "first_layer": {"material": "Cd0.875Mg0.125Se", "cell": "one special quasirandom structure of 32 atoms", "unstrained_a_by_Vegards_law_A": 6.093, "mean_strain_in_plane_percent": 0.0, "strain_along_growth_axis_percent": -0.03, "mean_tensile_stress_in_plane_GPa": 0.0, "mean_bond_lengths_A": {"Cd–Se": 2.648, "Mg–Se": 2.574}, "band_gap_eV": {"HSE06": 1.731, "HSE06 with spin–orbit coupling": 1.616}, "HSE06_valleys_above_conduction_edge_eV": {"Γ": [0.0], "L": [1.79, 1.78, 1.78, 1.79], "X": [2.28, 2.27, 2.26], "Δ": [2.39, 2.39, 2.38]}, "splitting_of_top_two_valence_bands_from_its_parents_under_this_strain_eV": 0.0, "small_cells_own_highest_level_above_the_valence_edge_eV": 0.005, "structure_before_relaxing": {"cell_A": [[8.617, 0.0, 0.0], [0.0, 12.186, 0.0], [0.0, 0.0, 8.617]], "symbols": ["Cd", "Se", "Cd", "Se", "Cd", "Se", "Cd", "Se", "Cd", "Se", "Cd", "Se", "Cd", "Se", "Cd", "Se", "Cd", "Se", "Cd", "Se", "Mg", "Se", "Cd", "Se", "Cd", "Se", "Cd", "Se", "Cd", "Se", "Mg", "Se"], "positions_A": [[0.0, 0.0, 1.077], [0.0, 1.523, 3.231], [2.154, 3.046, 3.231], [2.154, 4.57, 1.077], [0.0, 0.0, 5.386], [0.0, 1.523, 7.54], [2.154, 3.046, 7.54], [2.154, 4.57, 5.386], [0.0, 6.093, 1.077], [0.0, 7.616, 3.231], [2.154, 9.14, 3.231], [2.154, 10.663, 1.077], [0.0, 6.093, 5.386], [0.0, 7.616, 7.54], [2.154, 9.14, 7.54], [2.154, 10.663, 5.386], [4.308, 0.0, 1.077], [4.308, 1.523, 3.231], [6.463, 3.046, 3.231], [6.463, 4.57, 1.077], [4.308, 0.0, 5.386], [4.308, 1.523, 7.54], [6.463, 3.046, 7.54], [6.463, 4.57, 5.386], [4.308, 6.093, 1.077], [4.308, 7.616, 3.231], [6.463, 9.14, 3.231], [6.463, 10.663, 1.077], [4.308, 6.093, 5.386], [4.308, 7.616, 7.54], [6.463, 9.14, 7.54], [6.463, 10.663, 5.386]]}, "structure_after_relaxing": {"cell_A": [[8.617, 0.0, 0.0], [0.0, 12.186, 0.0], [0.0, 0.0, 8.614]], "symbols": ["Cd", "Se", "Cd", "Se", "Cd", "Se", "Cd", "Se", "Cd", "Se", "Cd", "Se", "Cd", "Se", "Cd", "Se", "Cd", "Se", "Cd", "Se", "Mg", "Se", "Cd", "Se", "Cd", "Se", "Cd", "Se", "Cd", "Se", "Mg", "Se"], "positions_A": [[-0.012, -0.013, 1.072], [-0.003, 1.513, 3.231], [2.17, 3.032, 3.234], [2.159, 4.571, 1.074], [-0.017, -0.025, 5.386], [-0.0, 1.521, 7.534], [2.168, 3.034, 7.533], [2.157, 4.581, 5.386], [-0.005, 6.104, 1.063], [-0.004, 7.629, 3.231], [2.156, 9.153, 3.241], [2.157, 10.664, 1.074], [-0.002, 6.107, 5.395], [-0.046, 7.671, 7.534], [2.162, 9.137, 7.526], [2.195, 10.702, 5.387], [4.322, 0.001, 1.078], [4.31, 1.461, 3.289], [6.446, 3.029, 3.234], [6.458, 4.559, 1.076], [4.31, -0.026, 5.397], [4.307, 1.474, 7.488], [6.447, 3.031, 7.532], [6.462, 4.57, 5.383], [4.314, 6.109, 1.06], [4.31, 7.622, 3.228], [6.458, 9.168, 3.241], [6.462, 10.621, 1.025], [4.314, 6.111, 5.396], [4.369, 7.67, 7.535], [6.47, 9.159, 7.523], [6.408, 10.664, 5.434]]}}, "second_layer": {"material": "GaAs0.1875Sb0.8125", "cell": "one special quasirandom structure of 32 atoms", "unstrained_a_by_Vegards_law_A": 6.023, "mean_strain_in_plane_percent": 1.16, "strain_along_growth_axis_percent": -0.52, "mean_tensile_stress_in_plane_GPa": 1.4, "mean_bond_lengths_A": {"Ga–As": 2.511, "Ga–Sb": 2.651}, "band_gap_eV": {"HSE06": 0.522, "HSE06 with spin–orbit coupling": 0.357}, "HSE06_valleys_above_conduction_edge_eV": {"Γ": [0.0], "L": [0.33, 0.33, 0.49, 0.49], "Δ": [0.83, 0.82, 0.85], "X": [0.9, 0.87, 0.89]}, "splitting_of_top_two_valence_bands_from_its_parents_under_this_strain_eV": 0.09, "small_cells_own_highest_level_above_the_valence_edge_eV": 0.01, "structure_before_relaxing": {"cell_A": [[8.617, 0.0, 0.0], [0.0, 12.186, 0.0], [0.0, 0.0, 8.459]], "symbols": ["Ga", "As", "Ga", "As", "Ga", "Sb", "Ga", "Sb", "Ga", "As", "Ga", "Sb", "Ga", "Sb", "Ga", "Sb", "Ga", "Sb", "Ga", "Sb", "Ga", "Sb", "Ga", "Sb", "Ga", "Sb", "Ga", "Sb", "Ga", "Sb", "Ga", "Sb"], "positions_A": [[0.0, 0.0, 1.057], [0.0, 1.523, 3.172], [2.154, 3.046, 3.172], [2.154, 4.57, 1.057], [0.0, 0.0, 5.287], [0.0, 1.523, 7.402], [2.154, 3.046, 7.402], [2.154, 4.57, 5.287], [0.0, 6.093, 1.057], [0.0, 7.616, 3.172], [2.154, 9.14, 3.172], [2.154, 10.663, 1.057], [0.0, 6.093, 5.287], [0.0, 7.616, 7.402], [2.154, 9.14, 7.402], [2.154, 10.663, 5.287], [4.308, 0.0, 1.057], [4.308, 1.523, 3.172], [6.463, 3.046, 3.172], [6.463, 4.57, 1.057], [4.308, 0.0, 5.287], [4.308, 1.523, 7.402], [6.463, 3.046, 7.402], [6.463, 4.57, 5.287], [4.308, 6.093, 1.057], [4.308, 7.616, 3.172], [6.463, 9.14, 3.172], [6.463, 10.663, 1.057], [4.308, 6.093, 5.287], [4.308, 7.616, 7.402], [6.463, 9.14, 7.402], [6.463, 10.663, 5.287]]}, "structure_after_relaxing": {"cell_A": [[8.617, 0.0, 0.0], [0.0, 12.186, 0.0], [0.0, 0.0, 8.474]], "symbols": ["Ga", "As", "Ga", "As", "Ga", "Sb", "Ga", "Sb", "Ga", "As", "Ga", "Sb", "Ga", "Sb", "Ga", "Sb", "Ga", "Sb", "Ga", "Sb", "Ga", "Sb", "Ga", "Sb", "Ga", "Sb", "Ga", "Sb", "Ga", "Sb", "Ga", "Sb"], "positions_A": [[0.002, 0.079, 1.153], [0.019, 1.559, 3.158], [2.066, 3.045, 3.093], [2.114, 4.572, 1.099], [0.016, 0.097, 5.196], [0.014, 1.557, 7.428], [2.13, 3.144, 7.515], [2.121, 4.58, 5.272], [0.086, 6.081, 1.147], [0.021, 7.591, 3.156], [2.059, 9.05, 3.175], [2.121, 10.672, 1.094], [0.006, 6.169, 5.198], [0.018, 7.6, 7.428], [2.135, 9.161, 7.413], [2.121, 10.671, 5.258], [4.311, -0.033, 1.08], [4.297, 1.555, 3.162], [6.56, 2.961, 3.172], [6.486, 4.576, 1.093], [4.297, -0.011, 5.276], [4.291, 1.554, 7.432], [6.478, 3.065, 7.416], [6.499, 4.578, 5.26], [4.204, 5.981, 1.084], [4.292, 7.597, 3.162], [6.562, 9.028, 3.158], [6.5, 10.67, 1.093], [4.307, 6.061, 5.28], [4.289, 7.597, 7.435], [6.483, 9.133, 7.43], [6.498, 10.666, 5.26]]}}, "superlattice_before_relaxing": {"cell_A": [[8.617, 0.0, 0.0], [0.0, 12.186, 0.0], [0.0, 0.0, 34.175]], "symbols": ["Cd", "Se", "Cd", "Se", "Cd", "Se", "Cd", "Se", "Cd", "Se", "Cd", "Se", "Cd", "Se", "Cd", "Se", "Cd", "Se", "Cd", "Se", "Mg", "Se", "Cd", "Se", "Cd", "Se", "Cd", "Se", "Cd", "Se", "Mg", "Se", "Cd", "Se", "Cd", "Se", "Cd", "Se", "Cd", "Se", "Cd", "Se", "Cd", "Se", "Cd", "Se", "Cd", "Se", "Cd", "Se", "Cd", "Se", "Mg", "Se", "Cd", "Se", "Cd", "Se", "Cd", "Se", "Cd", "Se", "Mg", "Se", "Ga", "As", "Ga", "As", "Ga", "Sb", "Ga", "Sb", "Ga", "As", "Ga", "Sb", "Ga", "Sb", "Ga", "Sb", "Ga", "Sb", "Ga", "Sb", "Ga", "Sb", "Ga", "Sb", "Ga", "Sb", "Ga", "Sb", "Ga", "Sb", "Ga", "Sb", "Ga", "As", "Ga", "As", "Ga", "Sb", "Ga", "Sb", "Ga", "As", "Ga", "Sb", "Ga", "Sb", "Ga", "Sb", "Ga", "Sb", "Ga", "Sb", "Ga", "Sb", "Ga", "Sb", "Ga", "Sb", "Ga", "Sb", "Ga", "Sb", "Ga", "Sb"], "positions_A": [[8.605, 12.173, 1.072], [8.614, 1.513, 3.231], [2.17, 3.032, 3.234], [2.159, 4.571, 1.074], [8.599, 12.161, 5.386], [8.616, 1.521, 7.534], [2.168, 3.034, 7.533], [2.157, 4.581, 5.386], [8.612, 6.104, 1.063], [8.613, 7.629, 3.231], [2.156, 9.153, 3.241], [2.157, 10.664, 1.074], [8.615, 6.107, 5.395], [8.57, 7.671, 7.534], [2.162, 9.137, 7.526], [2.195, 10.702, 5.387], [4.322, 0.001, 1.078], [4.31, 1.461, 3.289], [6.446, 3.029, 3.234], [6.458, 4.559, 1.076], [4.31, 12.16, 5.397], [4.307, 1.474, 7.488], [6.447, 3.031, 7.532], [6.462, 4.57, 5.383], [4.314, 6.109, 1.06], [4.31, 7.622, 3.228], [6.458, 9.168, 3.241], [6.462, 10.621, 1.025], [4.314, 6.111, 5.396], [4.369, 7.67, 7.535], [6.47, 9.159, 7.523], [6.408, 10.664, 5.434], [8.605, 12.173, 9.686], [8.614, 1.513, 11.845], [2.17, 3.032, 11.847], [2.159, 4.571, 9.688], [8.599, 12.161, 13.999], [8.616, 1.521, 16.148], [2.168, 3.034, 16.147], [2.157, 4.581, 14.0], [8.612, 6.104, 9.677], [8.613, 7.629, 11.845], [2.156, 9.153, 11.855], [2.157, 10.664, 9.688], [8.615, 6.107, 14.009], [8.57, 7.671, 16.148], [2.162, 9.137, 16.14], [2.195, 10.702, 14.001], [4.322, 0.001, 9.691], [4.31, 1.461, 11.903], [6.446, 3.029, 11.848], [6.458, 4.559, 9.69], [4.31, 12.16, 14.011], [4.307, 1.474, 16.102], [6.447, 3.031, 16.145], [6.462, 4.57, 13.997], [4.314, 6.109, 9.674], [4.31, 7.622, 11.842], [6.458, 9.168, 11.855], [6.462, 10.621, 9.639], [4.314, 6.111, 14.01], [4.369, 7.67, 16.149], [6.47, 9.159, 16.137], [6.408, 10.664, 14.048], [0.002, 0.079, 18.381], [0.019, 1.559, 20.386], [2.066, 3.045, 20.321], [2.114, 4.572, 18.327], [0.016, 0.097, 22.424], [0.014, 1.557, 24.655], [2.13, 3.144, 24.743], [2.121, 4.58, 22.5], [0.086, 6.081, 18.375], [0.021, 7.591, 20.383], [2.059, 9.05, 20.403], [2.121, 10.672, 18.321], [0.006, 6.169, 22.426], [0.018, 7.6, 24.655], [2.135, 9.161, 24.641], [2.121, 10.671, 22.486], [4.311, 12.153, 18.307], [4.297, 1.555, 20.39], [6.56, 2.961, 20.4], [6.486, 4.576, 18.32], [4.297, 12.175, 22.504], [4.291, 1.554, 24.659], [6.478, 3.065, 24.644], [6.499, 4.578, 22.488], [4.204, 5.981, 18.312], [4.292, 7.597, 20.39], [6.562, 9.028, 20.386], [6.5, 10.67, 18.32], [4.307, 6.061, 22.508], [4.289, 7.597, 24.662], [6.483, 9.133, 24.657], [6.498, 10.666, 22.488], [0.002, 0.079, 26.854], [0.019, 1.559, 28.86], [2.066, 3.045, 28.795], [2.114, 4.572, 26.801], [0.016, 0.097, 30.898], [0.014, 1.557, 33.129], [2.13, 3.144, 33.217], [2.121, 4.58, 30.973], [0.086, 6.081, 26.848], [0.021, 7.591, 28.857], [2.059, 9.05, 28.877], [2.121, 10.672, 26.795], [0.006, 6.169, 30.9], [0.018, 7.6, 33.129], [2.135, 9.161, 33.114], [2.121, 10.671, 30.959], [4.311, 12.153, 26.781], [4.297, 1.555, 28.863], [6.56, 2.961, 28.873], [6.486, 4.576, 26.794], [4.297, 12.175, 30.978], [4.291, 1.554, 33.133], [6.478, 3.065, 33.117], [6.499, 4.578, 30.961], [4.204, 5.981, 26.785], [4.292, 7.597, 28.863], [6.562, 9.028, 28.859], [6.5, 10.67, 26.794], [4.307, 6.061, 30.981], [4.289, 7.597, 33.136], [6.483, 9.133, 33.131], [6.498, 10.666, 30.961]]}, "superlattice_after_relaxing": {"cell_A": [[8.617, 0.0, 0.0], [0.0, 12.186, 0.0], [0.0, 0.0, 34.175]], "symbols": ["Cd", "Se", "Cd", "Se", "Cd", "Se", "Cd", "Se", "Cd", "Se", "Cd", "Se", "Cd", "Se", "Cd", "Se", "Cd", "Se", "Cd", "Se", "Mg", "Se", "Cd", "Se", "Cd", "Se", "Cd", "Se", "Cd", "Se", "Mg", "Se", "Cd", "Se", "Cd", "Se", "Cd", "Se", "Cd", "Se", "Cd", "Se", "Cd", "Se", "Cd", "Se", "Cd", "Se", "Cd", "Se", "Cd", "Se", "Mg", "Se", "Cd", "Se", "Cd", "Se", "Cd", "Se", "Cd", "Se", "Mg", "Se", "Ga", "As", "Ga", "As", "Ga", "Sb", "Ga", "Sb", "Ga", "As", "Ga", "Sb", "Ga", "Sb", "Ga", "Sb", "Ga", "Sb", "Ga", "Sb", "Ga", "Sb", "Ga", "Sb", "Ga", "Sb", "Ga", "Sb", "Ga", "Sb", "Ga", "Sb", "Ga", "As", "Ga", "As", "Ga", "Sb", "Ga", "Sb", "Ga", "As", "Ga", "Sb", "Ga", "Sb", "Ga", "Sb", "Ga", "Sb", "Ga", "Sb", "Ga", "Sb", "Ga", "Sb", "Ga", "Sb", "Ga", "Sb", "Ga", "Sb", "Ga", "Sb"], "positions_A": [[8.619, 12.092, 1.009], [8.62, 1.31, 3.271], [2.168, 2.831, 3.227], [2.165, 4.402, 1.051], [8.605, 11.971, 5.436], [8.619, 1.336, 7.58], [2.168, 2.857, 7.543], [2.155, 4.391, 5.384], [8.62, 5.995, 1.024], [8.618, 7.434, 3.269], [2.16, 8.953, 3.232], [2.167, 10.52, 1.067], [8.617, 5.926, 5.442], [8.57, 7.489, 7.58], [2.162, 8.959, 7.519], [2.207, 10.517, 5.376], [4.314, -0.052, 1.057], [4.311, 1.278, 3.362], [6.455, 2.821, 3.228], [6.456, 4.409, 1.076], [4.321, 11.973, 5.445], [4.308, 1.29, 7.526], [6.451, 2.849, 7.524], [6.468, 4.383, 5.371], [4.31, 6.023, 1.028], [4.311, 7.423, 3.284], [6.459, 8.961, 3.257], [6.457, 10.516, 1.074], [4.315, 5.916, 5.452], [4.366, 7.482, 7.582], [6.466, 8.966, 7.54], [6.411, 10.469, 5.452], [8.607, 11.998, 9.745], [8.61, 1.308, 11.927], [2.164, 2.832, 11.871], [2.157, 4.381, 9.715], [8.613, 11.977, 14.117], [8.645, 1.424, 16.246], [2.162, 3.059, 16.341], [2.16, 4.373, 14.027], [8.617, 5.931, 9.735], [8.611, 7.445, 11.917], [2.153, 8.971, 11.843], [2.155, 10.483, 9.685], [8.623, 5.89, 14.071], [8.608, 7.47, 16.241], [2.151, 9.068, 16.186], [2.212, 10.532, 13.974], [4.322, -0.184, 9.732], [4.317, 1.277, 11.944], [6.454, 2.841, 11.824], [6.463, 4.381, 9.682], [4.312, 12.002, 14.061], [4.267, 1.356, 16.161], [6.44, 2.936, 16.185], [6.456, 4.385, 13.962], [4.311, 5.925, 9.728], [4.312, 7.445, 11.895], [6.46, 8.996, 11.854], [6.465, 10.441, 9.644], [4.302, 5.91, 14.05], [4.311, 7.451, 16.235], [6.463, 8.926, 16.099], [6.403, 10.482, 14.057], [-0.019, 0.189, 18.404], [0.015, 1.747, 20.349], [2.063, 3.239, 20.331], [2.104, 4.753, 18.356], [0.012, 0.274, 22.383], [0.013, 1.737, 24.615], [2.13, 3.32, 24.729], [2.121, 4.763, 22.501], [0.064, 6.204, 18.41], [0.009, 7.79, 20.352], [2.054, 9.242, 20.399], [2.109, 10.823, 18.307], [0.001, 6.347, 22.387], [0.014, 7.785, 24.616], [2.133, 9.343, 24.645], [2.118, 10.85, 22.488], [4.333, 12.232, 18.293], [4.296, 1.738, 20.309], [6.557, 3.146, 20.401], [6.485, 4.705, 18.298], [4.292, 12.358, 22.437], [4.289, 1.731, 24.605], [6.476, 3.244, 24.648], [6.495, 4.755, 22.491], [4.212, 6.089, 18.35], [4.298, 7.805, 20.344], [6.563, 9.249, 20.348], [6.519, 10.768, 18.204], [4.307, 6.243, 22.454], [4.288, 7.779, 24.615], [6.478, 9.318, 24.642], [6.493, 10.85, 22.471], [0.0, 0.259, 26.811], [0.021, 1.754, 28.799], [2.067, 3.241, 28.771], [2.114, 4.758, 26.773], [0.009, 0.298, 30.817], [-0.002, 1.668, 33.063], [2.147, 3.169, 33.068], [2.118, 4.776, 30.951], [0.084, 6.262, 26.802], [0.024, 7.773, 28.808], [2.061, 9.234, 28.893], [2.121, 10.853, 26.801], [0.004, 6.373, 30.852], [0.001, 7.769, 33.081], [2.143, 9.281, 33.102], [2.112, 10.867, 30.984], [4.31, 12.336, 26.731], [4.292, 1.737, 28.816], [6.555, 3.145, 28.884], [6.481, 4.758, 26.796], [4.304, 12.346, 30.918], [4.318, 1.674, 33.081], [6.478, 3.186, 33.099], [6.504, 4.772, 30.985], [4.201, 6.166, 26.737], [4.291, 7.775, 28.819], [6.563, 9.2, 28.857], [6.497, 10.849, 26.786], [4.31, 6.249, 30.939], [4.313, 7.784, 33.08], [6.48, 9.289, 33.095], [6.508, 10.862, 30.95]]}, "run_times": ["r²SCAN+rVV10 relaxation of a strained layer in VASP, 2 runs (32 atoms): 1,581 to 2,391 s each on 16 vCPUs (AMD EPYC).", "r²SCAN and HSE06 levels of a strained layer in VASP, 2 runs (32 atoms): 2,681 to 2,939 s each on 16 vCPUs (AMD EPYC).", "r²SCAN levels of a strained layer, without and with spin–orbit coupling, in VASP, 2 runs (32 atoms): 1,077 to 1,128 s each on 16 vCPUs (AMD EPYC).", "r²SCAN relaxation of the superlattice in VASP, 2 runs (128 atoms): 4,290 to 4,788 s each on 60 vCPUs (AMD EPYC)."]}